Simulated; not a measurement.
{"material": "amorphous B₀.₈Ge₀.₂O₁.₆ on 4H-SiC", "family": "amorphous insulators on GaN and silicon carbide", "design": {"channel": "4H-SiC", "host": "B", "guest": "Ge", "share": 0.2, "nitrogen": 0}, "what": "one cell of amorphous B₀.₈Ge₀.₂O₁.₆", "formula": "B40Ge10O80", "method": "Quenched from the melt with the learned potential PET-MAD, which also gave the vibrations, and relaxed with its cell in r²SCAN (our DFT code). The gap with vibrations is from one snapshot, so its difference from the gap at rest is noisy. A gap is at Γ. It passes over one filled level for every 20 anions, and up to as many empty ones that are spread over fewer than ten atoms. The optical permittivity is from r²SCAN in VASP.", "check_against_measurements": {"summary": "Barriers for holes were compared with 18 photoemission values from three groups, mostly of simple oxides on GaN. A change of insulator within one group's values was 0.63 eV off, against 1.03 eV for predicting no change, but among the metal oxides alone it was hardly better than predicting no change. Barriers for electrons failed the same check (1.6 eV off, no better than no change), and oxynitrides, the interface's own dipole and the other properties are unchecked.", "properties": {"barrier for holes": {"bar": "missed, with an error in a change of 0.63 eV, where 0.5 was allowed and predicting no change gives 1.03", "least_change_taken_as_resolved": "0.65 eV"}}, "failed": {"barrier for electrons": "an error in a change of 1.63 eV, against a bar of 0.50 and 1.60 for predicting no change"}}, "known_limit": "Against 12 measured cases on GaN and SiC, ten of this method's conduction edges were within about 0.8 eV, as often high as low. MgO's was about 3 eV too low, and that of an oxide of Al and Ti 1.5 eV too high. So a change in the barrier for electrons between insulators was no better than predicting none.", "caveats": ["By our own rule, a cell is partly crystallised if its cations' strongest Bragg peak is over half a perfect crystal's. Glassy ones have 0.15 to 0.4 of it, and some lie between.", "The hybrid's gaps of these glasses can miss those of real films by about 2 eV either way. Silica's is 9.9 eV against a measured 8.9 (Afanas'ev and Stesmans, 2000), and MgO's barriers on GaN are 2.3 eV for holes and 0.1 for electrons, against a measured 1.2 and 2.8 (Supardan and colleagues, 2019)."], "quench_ps": 14.4, "partly_crystallised": false, "density_g_cm3": 1.965, "optical_permittivity_zz": 2.004, "gap_ev": {"r2scan": 5.424, "hse06": 6.62, "dielectric_dependent_pbe0": 10.054, "dielectric_dependent_pbe0_with_vibrations": 9.712}, "cations": {"B": {"anions_around": 3.025, "median_bond_angstrom": 1.368}, "Ge": {"anions_around": 4.0, "median_bond_angstrom": 1.743}}, "largest_force_left_ev_angstrom": 0.042, "structure_from_learned_potential": {"lattice_angstrom": [[12.534, 0.0, 0.0], [0.0, 12.534, 0.0], [0.0, 0.0, 12.534]], "sites_fractional": [["O", 0.2656, 0.4701, 0.2694], ["O", 0.8394, 0.5604, 0.4052], ["B", 0.6272, 0.8528, 0.568], ["O", 0.6884, 0.3198, 0.8625], ["O", 0.9292, 0.5355, 0.8833], ["B", 0.2797, 0.5314, 0.3586], ["O", 0.9486, 0.9676, 0.5129], ["O", 0.9126, 0.6882, 0.2841], ["O", 0.6278, 0.9119, 0.2425], ["B", 0.8876, 0.2472, 0.4923], ["O", 0.3639, 0.6014, 0.3577], ["B", 0.0849, 0.2207, 0.2183], ["O", 0.573, 0.1859, 0.5756], ["B", 0.7204, 0.9613, 0.2737], ["O", 0.6902, 0.094, 0.9396], ["B", 0.7379, 0.5721, 0.0318], ["O", 0.6798, 0.3681, 0.6791], ["B", 0.2411, 0.9102, 0.7221], ["B", 0.8366, 0.0978, 0.193], ["O", 0.1209, 0.3151, 0.488], ["B", 0.4469, 0.5921, 0.2858], ["B", 0.4582, 0.0172, 0.7881], ["B", 0.1185, 0.7862, 0.176], ["B", 0.1643, 0.2192, 0.4635], ["O", 0.266, 0.6546, 0.8121], ["O", 0.6024, 0.9891, 0.0713], ["B", 0.1545, 0.6135, 0.0787], ["O", 0.5028, 0.0613, 0.6993], ["O", 0.1279, 0.1311, 0.5176], ["Ge", 0.1442, 0.434, 0.2079], ["B", 0.9748, 0.7739, 0.3128], ["O", 0.8845, 0.14, 0.5022], ["O", 0.3457, 0.7688, 0.1523], ["O", 0.0282, 0.2021, 0.0012], ["O", 0.3906, 0.1455, 0.2961], ["O", 0.6164, 0.7842, 0.4828], ["O", 0.9981, 0.6743, 0.7692], ["O", 0.6722, 0.2844, 0.084], ["B", 0.6818, 0.705, 0.452], ["B", 0.9135, 0.4152, 0.5535], ["Ge", 0.1971, 0.0087, 0.5116], ["Ge", 0.0986, 0.4434, 0.4392], ["O", 0.9626, 0.812, 0.4141], ["Ge", 0.7192, 0.2293, 0.9656], ["O", 0.5781, 0.7352, 0.8783], ["B", 0.4538, 0.233, 0.3159], ["B", 0.0122, 0.5861, 0.8338], ["O", 0.7384, 0.9641, 0.3815], ["O", 0.8637, 0.3444, 0.2114], ["O", 0.8055, 0.4678, 0.567], ["O", 0.4695, 0.3133, 0.2462], ["O", 0.8837, 0.1203, 0.0958], ["O", 0.2633, 0.8068, 0.6965], ["O", 0.4212, 0.7066, 0.7236], ["B", 0.9246, 0.0603, 0.5633], ["Ge", 0.7024, 0.7673, 0.9319], ["O", 0.5716, 0.2268, 0.7556], ["O", 0.7411, 0.7148, 0.3611], ["O", 0.1984, 0.6567, 0.9874], ["O", 0.7942, 0.7311, 0.8324], ["O", 0.7898, 0.9979, 0.1986], ["O", 0.2351, 0.9864, 0.6438], ["Ge", 0.1083, 0.0993, 0.0505], ["O", 0.1853, 0.8573, 0.1281], ["B", 0.5844, 0.9082, 0.1434], ["B", 0.7553, 0.4432, 0.6759], ["Ge", 0.7372, 0.3771, 0.1703], ["O", 0.0062, 0.2398, 0.2871], ["B", 0.556, 0.1682, 0.4702], ["O", 0.4887, 0.6773, 0.2316], ["O", 0.8292, 0.1654, 0.2747], ["B", 0.8916, 0.2619, 0.2917], ["O", 0.4976, 0.4981, 0.2727], ["O", 0.4602, 0.9092, 0.8036], ["O", 0.1209, 0.9029, 0.4637], ["O", 0.1418, 0.5059, 0.0885], ["O", 0.3352, 0.9063, 0.02], ["O", 0.1112, 0.1168, 0.1883], ["O", 0.9782, 0.0114, 0.8447], ["O", 0.8564, 0.2496, 0.9588], ["Ge", 0.2979, 0.0034, 0.9264], ["O", 0.1482, 0.3001, 0.1742], ["B", 0.1927, 0.6219, 0.884], ["B", 0.2888, 0.8448, 0.097], ["B", 0.7777, 0.5499, 0.4925], ["B", 0.0017, 0.9429, 0.928], ["O", 0.9316, 0.0678, 0.6722], ["O", 0.8031, 0.4997, 0.7508], ["O", 0.738, 0.5104, 0.1201], ["O", 0.9092, 0.3118, 0.5822], ["O", 0.8705, 0.3016, 0.4014], ["B", 0.6457, 0.3048, 0.7655], ["B", 0.6632, 0.0018, 0.4493], ["O", 0.9942, 0.48, 0.5278], ["B", 0.3109, 0.1265, 0.368], ["O", 0.2132, 0.5252, 0.4471], ["O", 0.6449, 0.384, 0.2748], ["B", 0.8312, 0.6543, 0.3468], ["O", 0.2321, 0.107, 0.9893], ["O", 0.9758, 0.8361, 0.9252], ["O", 0.3016, 0.0304, 0.4197], ["B", 0.4527, 0.7576, 0.1686], ["B", 0.9224, 0.1918, 0.0222], ["O", 0.2228, 0.9385, 0.8265], ["B", 0.6709, 0.9968, 0.9882], ["O", 0.124, 0.6778, 0.1606], ["O", 0.6026, 0.0864, 0.4166], ["Ge", 0.5229, 0.7913, 0.7641], ["O", 0.401, 0.0734, 0.8614], ["O", 0.7461, 0.5282, 0.9304], ["Ge", 0.9205, 0.7824, 0.8089], ["O", 0.5205, 0.8256, 0.1165], ["B", 0.0114, 0.8967, 0.4634], ["O", 0.7199, 0.9064, 0.9458], ["O", 0.7239, 0.6817, 0.0415], ["O", 0.4976, 0.2421, 0.4169], ["B", 0.5472, 0.1575, 0.6753], ["O", 0.0441, 0.8235, 0.2454], ["O", 0.9215, 0.8834, 0.7133], ["B", 0.5374, 0.3984, 0.2649], ["B", 0.3151, 0.724, 0.7463], ["O", 0.2454, 0.2125, 0.3905], ["O", 0.0509, 0.4623, 0.3097], ["O", 0.0503, 0.9768, 0.0172], ["B", 0.9438, 0.987, 0.7438], ["O", 0.6211, 0.8154, 0.6701], ["O", 0.6956, 0.6149, 0.5173], ["O", 0.6478, 0.9574, 0.5489], ["O", 0.1128, 0.5528, 0.8552], ["B", 0.8243, 0.5226, 0.8572]]}, "structure_after_r2scan": {"lattice_angstrom": [[13.554, -0.297, 0.69], [-0.297, 12.144, 0.273], [0.69, 0.273, 12.571]], "sites_fractional": [["O", 0.2727, 0.4618, 0.2492], ["O", 0.8586, 0.5766, 0.4066], ["B", 0.6036, 0.8257, 0.5662], ["O", 0.7198, 0.3166, 0.8636], ["O", 0.9239, 0.5324, 0.899], ["B", 0.291, 0.5122, 0.3409], ["O", 0.9477, 0.9627, 0.5182], ["O", 0.9044, 0.7072, 0.2631], ["O", 0.6122, 0.9088, 0.2352], ["B", 0.8892, 0.2488, 0.4868], ["O", 0.379, 0.5702, 0.3412], ["B", 0.0697, 0.214, 0.2109], ["O", 0.6232, 0.1934, 0.5789], ["B", 0.699, 0.9558, 0.2646], ["O", 0.7288, 0.0975, 0.9431], ["B", 0.7355, 0.5729, 0.0361], ["O", 0.7074, 0.3766, 0.6868], ["B", 0.2246, 0.9064, 0.7225], ["B", 0.8288, 0.0986, 0.1907], ["O", 0.1075, 0.3025, 0.4795], ["B", 0.4575, 0.5877, 0.2629], ["B", 0.4536, 0.0331, 0.7781], ["B", 0.1188, 0.7815, 0.1636], ["B", 0.1612, 0.2115, 0.4744], ["O", 0.2364, 0.6764, 0.7898], ["O", 0.6089, 0.9918, 0.0604], ["B", 0.1554, 0.6084, 0.0724], ["O", 0.4958, 0.1, 0.6938], ["O", 0.1145, 0.1155, 0.5189], ["Ge", 0.1579, 0.423, 0.2048], ["B", 0.9695, 0.7847, 0.2959], ["O", 0.8929, 0.1382, 0.5005], ["O", 0.3355, 0.7581, 0.1281], ["O", 0.0325, 0.2006, 0.9922], ["O", 0.4083, 0.1511, 0.3561], ["O", 0.6163, 0.7577, 0.4814], ["O", 0.9937, 0.6749, 0.7736], ["O", 0.6919, 0.2833, 0.0885], ["B", 0.6898, 0.6913, 0.4538], ["B", 0.9272, 0.4247, 0.5511], ["Ge", 0.1718, 0.9889, 0.5088], ["Ge", 0.1083, 0.4398, 0.4343], ["O", 0.9474, 0.8236, 0.3959], ["Ge", 0.7499, 0.2347, 0.9714], ["O", 0.5831, 0.7499, 0.8884], ["B", 0.4655, 0.2451, 0.3668], ["B", 0.0054, 0.5877, 0.8443], ["O", 0.7095, 0.9487, 0.3718], ["O", 0.853, 0.3514, 0.214], ["O", 0.8349, 0.4864, 0.5775], ["O", 0.4661, 0.3345, 0.2986], ["O", 0.8855, 0.1249, 0.0948], ["O", 0.3081, 0.845, 0.7122], ["O", 0.4066, 0.7223, 0.8027], ["B", 0.9284, 0.0601, 0.5643], ["Ge", 0.7018, 0.7685, 0.9269], ["O", 0.6123, 0.2161, 0.7651], ["O", 0.74, 0.6992, 0.3532], ["O", 0.1941, 0.6604, 0.9766], ["O", 0.7905, 0.7301, 0.8248], ["O", 0.7698, 0.0022, 0.1896], ["O", 0.1767, 0.9371, 0.6379], ["Ge", 0.0906, 0.0874, 0.0455], ["O", 0.1892, 0.8514, 0.1078], ["B", 0.5696, 0.9205, 0.1424], ["B", 0.7815, 0.4525, 0.6858], ["Ge", 0.7387, 0.3777, 0.1774], ["O", 0.9892, 0.2523, 0.2618], ["B", 0.5822, 0.1755, 0.4857], ["O", 0.4727, 0.6843, 0.2036], ["O", 0.8253, 0.16, 0.2762], ["B", 0.8828, 0.2632, 0.2867], ["O", 0.5315, 0.5157, 0.2479], ["O", 0.5024, 0.9436, 0.8114], ["O", 0.1011, 0.8975, 0.442], ["O", 0.155, 0.4966, 0.0836], ["O", 0.3273, 0.8861, 0.9795], ["O", 0.0797, 0.1047, 0.1825], ["O", 0.9706, 0.0131, 0.8459], ["O", 0.8777, 0.2664, 0.9608], ["Ge", 0.271, 0.99, 0.9099], ["O", 0.1549, 0.2827, 0.184], ["B", 0.1778, 0.6316, 0.8759], ["B", 0.2847, 0.8309, 0.0709], ["B", 0.8027, 0.562, 0.501], ["B", 0.9842, 0.9378, 0.9285], ["O", 0.9352, 0.0738, 0.6715], ["O", 0.8258, 0.5005, 0.761], ["O", 0.7446, 0.5162, 0.1283], ["O", 0.9106, 0.3163, 0.5709], ["O", 0.8671, 0.3003, 0.3972], ["B", 0.6788, 0.3007, 0.7729], ["B", 0.6461, 0.9905, 0.4482], ["O", 0.0097, 0.4873, 0.5216], ["B", 0.3166, 0.1277, 0.4062], ["O", 0.2246, 0.5085, 0.4334], ["O", 0.6396, 0.3725, 0.2788], ["B", 0.8332, 0.6604, 0.3371], ["O", 0.2139, 0.0864, 0.9893], ["O", 0.9519, 0.8286, 0.9293], ["O", 0.2873, 0.02, 0.4362], ["B", 0.4304, 0.7693, 0.1558], ["B", 0.9321, 0.1989, 0.0184], ["O", 0.1885, 0.9376, 0.8224], ["B", 0.6896, 0.9984, 0.9872], ["O", 0.1186, 0.6693, 0.1549], ["O", 0.607, 0.0893, 0.4252], ["Ge", 0.5165, 0.8051, 0.7902], ["O", 0.3643, 0.0617, 0.8251], ["O", 0.7488, 0.5247, 0.9377], ["Ge", 0.9144, 0.7781, 0.8113], ["O", 0.4814, 0.8675, 0.1301], ["B", 0.9991, 0.8976, 0.4515], ["O", 0.7332, 0.9063, 0.9463], ["O", 0.7103, 0.6815, 0.0394], ["O", 0.5203, 0.2509, 0.4519], ["B", 0.5772, 0.1698, 0.6781], ["O", 0.0503, 0.8268, 0.2321], ["O", 0.9303, 0.8847, 0.715], ["B", 0.546, 0.4086, 0.2757], ["B", 0.3178, 0.7481, 0.7705], ["O", 0.2569, 0.2153, 0.427], ["O", 0.07, 0.4608, 0.308], ["O", 0.0297, 0.9651, 0.0151], ["B", 0.946, 0.9908, 0.7454], ["O", 0.5766, 0.7793, 0.6653], ["O", 0.7205, 0.6163, 0.5303], ["O", 0.6184, 0.937, 0.5466], ["O", 0.0976, 0.5615, 0.8648], ["B", 0.8306, 0.518, 0.8686]]}, "run_times": ["r²SCAN and HSE06 on the channel's crystal in our DFT code (8 atoms): 8 s on 16 vCPUs (Intel Xeon).", "melt, quench and vibrations of the glass with PET-MAD, 6 runs (130 atoms): 2,185 to 4,788 s each on 4 vCPUs (AMD EPYC, Intel Xeon).", "r²SCAN relaxation of the glass in our DFT code, 6 runs (130 atoms): 280 to 979 s each on 16 vCPUs (AMD EPYC, Intel Xeon).", "levels of the glass in our DFT code, once with HSE06 and twice with dielectric-dependent PBE0, 6 runs (130 atoms): 328 to 1,250 s each on 16 vCPUs (AMD EPYC, Intel Xeon).", "melt and quench of the insulator on the channel with PET-MAD, 10 runs (297 atoms): 1,166 to 2,501 s each on 16 vCPUs (AMD EPYC, Intel Xeon).", "r²SCAN relaxation of the stack in our DFT code, 10 runs (393 atoms): 218 to 578 s each on 16 vCPUs (AMD EPYC, Intel Xeon)."]}